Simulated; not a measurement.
{"formula": "Hf4Co7Si6", "space_group": "Im-3m", "property": "electric field gradients and quadrupole couplings", "method": {"name": "r²SCAN", "program": "dft", "known_error": "In our tests on 74 crystals, none a known magnet or with a U, 83 quadrupole couplings lay typically 10% from the measured ones, but small ones can be far off, and in four salts with nearly degenerate d orbitals Fe's Mössbauer splittings were mostly 1.6 to 3 times too large."}, "notes": ["The gradients are for atoms at rest. Vzz is the tensor's principal value of largest size. A coupling is the size of eQVzz/h, for the isotope's tabulated quadrupole moment Q (Stone, IAEA, INDC(NDS)-0833, 2021). A site's number counts its element's sites in the structure's order.", "Spin–orbit coupling is left out, which can move the gradients at and beside Hf. In our tests it moved some heavy elements' by next to nothing, and Bi's in Bi₂Se₃ by over half.", "The gradients are those of the magnetic state, whose order, uneven filling of the orbitals or slight distortion can give a site a gradient or an asymmetry that the structure's symmetry forbids. Where it makes a site's atoms differ, the largest is given. An NQR line leaves out the hyperfine field of that order, which would split it."], "caution": "Some of these results are doubtful; see the notes after them.", "values": {"sites": {"Hf": {"Vzz_1e21_V_per_m2": 38.6, "asymmetry": 0.0, "isotope": "177Hf", "quadrupole_coupling_size_MHz": 3148, "highest_NQR_line_MHz": 674}, "Co1": {"Vzz_1e21_V_per_m2": 0.0}, "Co2": {"Vzz_1e21_V_per_m2": 1.53, "asymmetry": 0.0, "Vzz_axis": "along ⟨100⟩", "isotope": "59Co", "quadrupole_coupling_size_MHz": 15.5, "highest_NQR_line_MHz": 3.33}, "Si": {"Vzz_1e21_V_per_m2": 2.12, "asymmetry": 0.0}}}, "structure": {"cell": {"a": 7.643}, "sites": [["Hf", "8c", 0.25, 0.25, 0.25], ["Co", "2a", 0, 0, 0], ["Co", "12d", 0.25, 0, 0.5], ["Si", "12e", 0.3255, 0, 0]], "relaxed_in": "r²SCAN", "starting_structure": "a calculated one from the Open Quantum Materials Database"}, "ground_state": {"method": "r²SCAN", "program": "dft", "energy_above_hull_meV_per_atom": 0, "magnetic_order": "ferromagnetic"}, "notes_on_the_results": {"notes": ["By Löwdin's projections, Co2's d orbitals hold 7.96 electrons, and dxy + dx²−y² − (dxz + dyz)/2 − dz² is +0.04, with z along the axis of Vzz. These counts move charge from anions to cations, so they compare only between sites with like neighbours, and to about 0.03 electron. A positive imbalance makes Vzz more positive, but uneven p orbitals, which aren't counted, often outweigh it.", "At Hf and Si, a coarser mesh of k-points may change the gradient by up to a quarter, or by 0.04 × 10²¹ V/m² where it is small.", "The remaining notes are on the crystal's structure and ground state.", "DFT often gives a metal weak moments that the real one lacks, so this one's may not be real."]}, "run_times": {"this_property": ["r²SCAN single point with electric field gradients, 2 runs (17 atoms, spin-polarised): 46 s (8×8×8 k-mesh) and 66 s (10×10×10 k-mesh) on 16 vCPUs (Intel Xeon).", "r²SCAN single point (17 atoms, 8×8×8 k-mesh, spin-polarised): 33 s on 16 vCPUs (AMD EPYC).", "Together these used 39 vCPU-minutes."]}}